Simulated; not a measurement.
{"reaction": "Sn(OiPr)4 + NH3 → Sn(NH2)(OiPr)3 + iPrOH", "what": "Exchange of OiPr in tetraisopropoxotin with NH3, in the gas", "ligands": {"OiPr": "isopropoxo", "NH2": "amido"}, "about": "Each species is calculated as one uncharged molecule in vacuum, in its lowest form found, whatever its form in a real solid, liquid or vapour. Molecules are chosen to fill series, and some have never been made.", "series": ["Exchange of OiPr in M(OiPr)4 with NH3, in the gas", "Exchange of X in SnX4 with NH3, in the gas", "Exchange of OiPr in Sn(OiPr)4 with a co-reactant, in the gas"], "method": {"program": "The DFT code, in Gaussian basis sets, with all electrons and scalar relativity (X2C).", "structures": "Shapes, conformers and spins were searched with the learned potential OrbMol-v2. The lowest few of each spin were then relaxed in PBE0-D3(BJ), which also gave the harmonic vibrations. That used x2c-TZVPPall on C and H, and the energies' basis on other atoms.", "energies": "Single points on those structures, each with a search for lower electronic states, in x2c-TZVPPall (quadruple zeta from K on) with added diffuse functions, and with no counterpoise correction. Open shells are unrestricted, and so is a singlet where that lowers it. Each species has the spin that is lowest in ωB97M-V, which is the main method. ωB97M(2) is a double hybrid.", "thermal_terms": "An ideal gas at 1 bar, of rigid rotors with PBE0-D3(BJ)'s unscaled harmonic vibrations. The entropy of modes under about 100 cm⁻¹ is damped by Grimme's formula. Only one conformer counts, so entropies and free energies of floppy molecules are rough. All the methods share these terms, and the spin–orbit shift.", "charges_and_bond_orders": "Intrinsic charges and spin populations come from the DFT code's own form of intrinsic atomic orbitals, and bond orders are Wiberg–Mayer indices in similar orbitals.", "spin_orbit_coupling": "Its shift is that of self-consistent two-component PBE0, in a triple-zeta basis with spin–orbit core potentials on heavy atoms. A light degenerate radical has its first-order lowering instead, and a free F, Cl or Br atom has its hydride's shift plus that lowering (an atom's from the DFT code's built-in PBE atom)."}, "check_against_measurements": "This reaction counts as unchecked, as the check had too few cases like it. On 30 measured exchange enthalpies (nearly all the mean, per ligand, of replacing all of a centre's halides, methyls or hydrides with HF or water), ωB97M-V is off by a mean of 5 kJ/mol (11%), and passes the marks that were set beforehand.", "check_of_the_search": "Of 139 random reactions that were searched again, with 2.5 times the effort and other random starts, 0 of 263 species and 2 of 32 saddles came out over 4 kJ/mol lower. The largest fall in a barrier was 41 kJ/mol (13%). The reaction enthalpies moved by a mean of 0.1 kJ/mol (0.04%). That leaves out 1 whose repeat hadn't ended.", "products_less_reactants": {"enthalpy_at_298_K_kJ_per_mol": {"ωB97M-V": 33.3, "PBE0-D3(BJ)": 29.1, "r²SCAN-D4": 35.7, "ωB97M(2)": 31.5}, "agreement": "The 4 values agree on its sign. They span 7 kJ/mol, or 20% of ωB97M-V's.", "its_parts_kJ_per_mol": {"ωB97M-V electronic energy": 33.8, "spin–orbit shift": 0.0, "PBE0-D3(BJ) zero-point energy": 1.2, "heating to 298 K": -1.7}, "PBE0-D3(BJ)_entropy_at_298_K_J_per_mol_K": 72, "ωB97M-V_Gibbs_energy_at_1_bar_kJ_per_mol": {"298 K": 12, "500 K": -5, "700 K": -22}, "D3(BJ)_dispersion's_part_of_PBE0's_value_kJ_per_mol": 17.8}, "barrier": {"path": "One step, in the reactant's spin, in which one molecule of the co-reactant binds to the centre, and passes a hydrogen to the leaving ligand's donor atom. No other mechanism was searched, and one may be faster. Any complex of the two reactants isn't calculated here. Where a Lewis acid meets a base such as NH3 or H2O, the barrier from their complex can be higher by 100 kJ/mol or more.", "search": "It's the lowest found in 48 tries with the learned potential OrbMol-v2, refined in PBE0-D3(BJ). Only the potential's own saddle, which lies close by, was followed downhill to both sides.", "check_against_measurements": "This kind of step is unchecked, as the check had no such case. A check on 9 measured activation energies (of β-hydride elimination from alkyls of B, Al and Ga, and of the decay of SiH4, Si2H6 and GeH4) missed its marks, as only 5 gave a saddle in PBE0. With ωB97M-V added for such saddles, 9 of the same cases give one, and ωB97M-V is off by a mean of 10 kJ/mol (6.3%), and most on Si2H6, whose saddle lies under its products. Its changes between like molecules are 83% off, and too few are clear for a verdict.", "notes": ["In enthalpy the saddle lies below the separate products, so parting those takes more than this barrier."], "from_the_separate_reactants_to_the_saddle_without_tunnelling": {"enthalpy_at_298_K_kJ_per_mol": {"ωB97M-V": 14.6, "PBE0-D3(BJ)": 6.4, "r²SCAN-D4": 2.1, "ωB97M(2)": 15.5}, "agreement": "The 4 values leave its sign open, as at least one is within 4 kJ/mol of zero. They span 13 kJ/mol, or 92% of ωB97M-V's.", "its_parts_kJ_per_mol": {"ωB97M-V electronic energy": 20.5, "spin–orbit shift": 0.1, "PBE0-D3(BJ) zero-point energy": -1.3, "heating to 298 K": -4.7}, "PBE0-D3(BJ)_entropy_at_298_K_J_per_mol_K": -149, "ωB97M-V_Gibbs_energy_at_1_bar_kJ_per_mol": {"298 K": 59, "500 K": 90, "700 K": 119}, "D3(BJ)_dispersion's_part_of_PBE0's_value_kJ_per_mol": -8.3}, "saddle_in_PBE0-D3(BJ)": {"imaginary_wavenumber_cm⁻¹": 1126, "breaking": [{"bond": "N–H", "length_Å": 1.285, "order": 0.45}, {"bond": "Sn–O", "length_Å": 2.192, "order": 0.36}], "forming": [{"bond": "O–H", "length_Å": 1.212, "order": 0.41}, {"bond": "Sn–N", "length_Å": 2.146, "order": 0.55}], "moving_hydrogen's_intrinsic_charge_e": 0.34, "centre's_intrinsic_charge_e": 1.75, "atoms_Å": "Sn 0.000 0.000 0.000; C 0.352 0.312 3.908; C 1.214 1.028 2.887; C 2.596 1.353 3.420; O 1.347 0.249 1.710; H 0.238 0.917 4.810; H -0.640 0.125 3.496; H 0.810 -0.638 4.197; H 0.710 1.959 2.606; H 3.119 0.437 3.705; H 3.188 1.861 2.658; H 2.532 1.999 4.297; C -0.999 0.023 -3.540; C -1.066 -1.168 -2.601; C 0.169 -2.046 -2.719; O -1.308 -0.760 -1.273; H -0.917 -0.303 -4.579; H -1.901 0.630 -3.441; H -0.131 0.642 -3.300; H -1.938 -1.775 -2.878; H 1.067 -1.471 -2.473; H 0.284 -2.422 -3.738; H 0.093 -2.904 -2.048; C -2.269 2.606 -0.506; C -2.511 1.494 0.495; C -3.375 1.951 1.651; O -1.285 1.039 1.050; H -3.211 2.968 -0.925; H -1.650 2.255 -1.336; H -1.758 3.444 -0.026; H -3.009 0.665 -0.022; H -2.891 2.774 2.182; H -4.349 2.294 1.296; H -3.532 1.134 2.357; C 1.653 3.024 -0.446; C 2.294 1.711 -0.852; C 3.232 1.881 -2.029; O 1.312 0.764 -1.240; H 0.977 2.884 0.402; H 1.075 3.435 -1.276; H 2.410 3.755 -0.153; H 2.860 1.321 0.002; H 2.688 2.270 -2.892; H 4.037 2.577 -1.785; H 3.674 0.923 -2.306; N 0.626 -1.836 0.918; H 1.172 -0.949 1.670; H -0.136 -2.390 1.284; H 1.214 -2.431 0.350"}}, "rates": {"method": "Transition-state theory for this one path, with no tunnelling or recrossing, for a free precursor molecule in 100 Pa of the co-reactant. It's capped where the step or its reverse would outrun the collisions of hard spheres 5 Å across. Where the two bind by over about 90 kJ/mol, most of the precursor can be held as their complex, and reacts more slowly than this. It's the forward rate alone, in the high-pressure limit, so a small molecule at a reactor's pressure can be far slower, and a surface far faster. The rates aren't checked against measurements, and an error of 10 kJ/mol changes one 8-fold at 300 °C. The methods share their entropies, whose error can be tenfold too, and isn't in the spread.", "200 °C": {"log10_of_the_rate_per_s": {"ωB97M-V": 0.6, "PBE0-D3(BJ)": 1.5, "r²SCAN-D4": 1.9, "ωB97M(2)": 0.5}, "spread_across_methods_in_powers_of_ten": 1.5, "in_ωB97M-V": {"set_by": "the saddle", "ΔH_kJ_per_mol": 15, "log10_of_the_prefactor_of_exp(−ΔH/RT)_per_s": 2.2}}, "300 °C": {"log10_of_the_rate_per_s": {"ωB97M-V": 0.9, "PBE0-D3(BJ)": 1.7, "r²SCAN-D4": 2.1, "ωB97M(2)": 0.8}, "spread_across_methods_in_powers_of_ten": 1.2, "in_ωB97M-V": {"set_by": "the saddle", "ΔH_kJ_per_mol": 16, "log10_of_the_prefactor_of_exp(−ΔH/RT)_per_s": 2.3}}, "400 °C": {"log10_of_the_rate_per_s": {"ωB97M-V": 1.2, "PBE0-D3(BJ)": 1.8, "r²SCAN-D4": 2.2, "ωB97M(2)": 1.1}, "spread_across_methods_in_powers_of_ten": 1.0, "in_ωB97M-V": {"set_by": "the saddle", "ΔH_kJ_per_mol": 17, "log10_of_the_prefactor_of_exp(−ΔH/RT)_per_s": 2.5}}}, "species": [{"species": "Sn(OiPr)4", "name": "tetraisopropoxotin", "formula": "C12H28O4Sn", "spin": "singlet", "starts_relaxed": {"by the learned potential": 88, "by DFT, until clearly higher": 2}, "in_PBE0-D3(BJ)": {"bonds_to_the_centre": [{"ligand": "OiPr", "count": 4, "distances_Å": {"Sn–O": 1.952}, "bond_order": 0.73, "relaxed_force_constant_N_per_m": 317, "ligand's_intrinsic_charge_e": -0.44}], "angles_degrees": {"O–Sn–O": [107, 108, 114]}, "centre's_charge_e": {"intrinsic": 1.76, "Bader": 2.45}, "dipole_moment_D": 0.01, "highest_filled_level_eV": -7.6, "orbital_gap_eV": 6.78, "zero_point_energy_kJ_per_mol": 1030.3, "entropy_at_298_K_J_per_mol_K": 669, "strongest_harmonic_infrared_bands_[cm⁻¹,km/mol]": [[576, 154], [998, 400], [1163, 468], [1195, 173], [3125, 198]], "atoms_Å": "Sn 0.000 0.000 0.000; C 1.645 0.549 3.178; C 1.810 -0.656 2.273; C 0.844 -1.770 2.626; O 1.706 -0.277 0.907; H 1.819 0.277 4.222; H 2.358 1.328 2.904; H 0.634 0.953 3.090; H 2.833 -1.039 2.376; H -0.190 -1.415 2.571; H 0.958 -2.614 1.943; H 1.014 -2.124 3.645; C -1.121 -1.737 -2.969; C -0.489 -2.365 -1.743; C 1.016 -2.486 -1.875; O -0.862 -1.656 -0.568; H -0.914 -2.333 -3.861; H -2.203 -1.670 -2.846; H -0.725 -0.730 -3.126; H -0.907 -3.369 -1.603; H 1.468 -1.504 -2.053; H 1.281 -3.124 -2.720; H 1.453 -2.910 -0.970; C -3.219 -0.406 1.608; C -2.613 0.894 1.116; C -3.030 1.216 -0.305; O -1.200 0.877 1.265; H -4.310 -0.359 1.585; H -2.906 -0.606 2.634; H -2.896 -1.237 0.976; H -2.948 1.709 1.769; H -2.746 0.405 -0.983; H -4.114 1.334 -0.374; H -2.559 2.138 -0.649; C 2.696 1.602 -1.801; C 1.284 2.129 -1.638; C 1.150 3.038 -0.433; O 0.351 1.058 -1.602; H 2.761 0.958 -2.679; H 2.989 1.024 -0.921; H 3.405 2.424 -1.925; H 1.014 2.700 -2.535; H 1.449 2.513 0.481; H 1.796 3.913 -0.531; H 0.121 3.380 -0.315"}}, {"species": "NH3", "name": "ammonia", "formula": "H3N", "smiles": "N", "spin": "singlet"}, {"species": "Sn(NH2)(OiPr)3", "name": "amidotriisopropoxotin", "formula": "C9H23NO3Sn", "spin": "singlet", "starts_relaxed": {"by the learned potential": 48, "by DFT, until clearly higher": 2}, "in_PBE0-D3(BJ)": {"bonds_to_the_centre": [{"ligand": "NH2", "count": 1, "distances_Å": {"Sn–N": 2.004}, "bond_order": 0.87, "relaxed_force_constant_N_per_m": 278, "ligand's_intrinsic_charge_e": -0.34}, {"ligand": "OiPr", "count": 3, "distances_Å": {"Sn–O": 1.949}, "bond_order": 0.72, "relaxed_force_constant_N_per_m": 329, "ligand's_intrinsic_charge_e": -0.47}], "angles_degrees": {"N–Sn–O": [105, 111, 116], "O–Sn–O": [104, 108, 113]}, "centre's_charge_e": {"intrinsic": 1.75, "Bader": 2.38}, "dipole_moment_D": 0.16, "highest_filled_level_eV": -7.59, "orbital_gap_eV": 6.56, "zero_point_energy_kJ_per_mol": 838.1, "entropy_at_298_K_J_per_mol_K": 630, "strongest_harmonic_infrared_bands_[cm⁻¹,km/mol]": [[549, 124], [639, 124], [1000, 251], [1149, 285], [3131, 196]], "atoms_Å": "Sn 0.000 0.000 0.000; N -0.261 1.697 -1.033; H 0.612 2.188 -1.174; H -0.913 2.336 -0.596; C -2.241 -0.753 2.784; C -0.734 -0.902 2.727; C -0.094 -0.825 4.097; O -0.163 0.137 1.938; H -2.684 -1.531 3.409; H -2.670 -0.834 1.784; H -2.503 0.220 3.206; H -0.501 -1.882 2.287; H -0.307 0.143 4.554; H -0.481 -1.611 4.750; H 0.988 -0.937 4.021; C -0.620 -2.250 -2.606; C -1.719 -1.525 -1.853; C -3.017 -2.305 -1.853; O -1.356 -1.320 -0.493; H -0.903 -2.404 -3.650; H 0.314 -1.684 -2.590; H -0.432 -3.224 -2.149; H -1.893 -0.553 -2.336; H -2.870 -3.272 -1.368; H -3.366 -2.476 -2.873; H -3.789 -1.761 -1.308; C 3.966 -1.435 0.053; C 2.497 -1.490 0.413; C 1.926 -2.887 0.254; O 1.822 -0.564 -0.429; H 4.352 -0.424 0.180; H 4.107 -1.730 -0.989; H 4.545 -2.111 0.686; H 2.383 -1.181 1.462; H 2.045 -3.226 -0.778; H 2.436 -3.592 0.914; H 0.860 -2.912 0.492"}}, {"species": "iPrOH", "name": "isopropanol", "formula": "C3H8O", "smiles": "CC(C)O", "spin": "singlet"}], "run_times": ["search over shapes, conformers and spins, with the learned potential OrbMol-v2, 4 runs (4 to 45 atoms): 11 to 1,500 s each on 4 vCPUs (AMD EPYC).", "PBE0-D3(BJ) relaxations and vibrations, in the DFT code, 2 runs (37 to 45 atoms): 496 to 1,113 s each on 16 vCPUs (AMD EPYC).", "single points in four functionals, with PBE0's charges and bond orders, in the DFT code, 2 runs (37 to 45 atoms): 219 to 441 s each on 16 vCPUs (AMD EPYC).", "PBE0-D3(BJ) relaxations and vibrations, in the DFT code, 2 runs (4 to 12 atoms): 7 to 21 s each on 4 vCPUs (AMD EPYC).", "single points in four functionals, with PBE0's charges and bond orders, in the DFT code, 2 runs (4 to 12 atoms): 15 to 40 s each on 4 vCPUs (AMD EPYC).", "PBE0 single points without and with spin–orbit coupling, in the DFT code, 3 runs (37 to 49 atoms): 44 to 52 s each on 16 vCPUs (AMD EPYC).", "PBE0 single points without and with spin–orbit coupling, in the DFT code, 2 runs (4 to 12 atoms): 3 to 5 s each on 4 vCPUs (AMD EPYC).", "search for the saddle point, with the learned potential OrbMol-v2 (49 atoms): 4,413 s on 4 vCPUs (AMD EPYC).", "PBE0-D3(BJ) saddle search and vibrations, in the DFT code (49 atoms): 456 s on 32 vCPUs (AMD EPYC).", "single points in four functionals, with PBE0's charges and bond orders, in the DFT code (49 atoms): 251 s on 32 vCPUs (AMD EPYC)."]}